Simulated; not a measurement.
{"what": "The passage of one Ru atom through monolayer 1H-MoS₂ with two neighbouring empty S columns.", "series": ["Metals through monolayer 1H-MoS₂ with two neighbouring empty S columns (the metal changes)", "Ru through openings in monolayer 1H-MoS₂ (the opening changes)"], "method": "Plane-wave PAW DFT in our DFT code, with a smooth cutoff about 450 eV, Gaussian smearing of 0.01 eV, a dipole correction and a search for lower electronic states at each minimum and top. Structures, and every value that names no other method, are from r²SCAN+rVV10 on Γ alone, at its own lattice constant. The values of HSE06+rVV10, rev-vdW-DF2, RPBE are single points at those structures, and not their own minima or saddles. HSE06's rVV10 has our DFT code's own fitted damping. RPBE has no dispersion. Each value under energies includes the change that r²SCAN+rVV10 gave on a Γ-centred 3×3 k-mesh. The periodic cell is neutral, with one guest, and the sheet free-standing, with no substrate, metal film or field. Energies are static, with no zero-point or thermal terms, and with collinear spin and no spin–orbit coupling.", "search": "The learned potential PET-MAD-S 1.6 proposed the structures: it dropped the atom on up to ten spots of each face (or of one, where they're alike) and put it at 16 random places in the sheet, all within 3.0 Å of the defect's middle, and relaxed 14 ways through, of which 2 had their minima relaxed in DFT. The minima and tops given here were then relaxed in r²SCAN+rVV10, with every atom free and the cell fixed, the tops by a climbing elastic band. The atom was also dropped into the widest channel in r²SCAN+rVV10 itself. The path is the lowest over all those hops, which may be joined through copies by symmetry. Hops that looked far lower than the highest weren't climbed. No path was tried on which the atom stays behind in place of one of the sheet's, so a lower route may exist. The landings and the path were chosen on the coarser k-mesh. In choosing the deepest minimum, one more within 0.15 eV of the lowest was also compared on the finer one.", "lab_check": "The barriers are unchecked, as we found no measured one for a metal's passage through a known opening. Against related measurements, mostly on supported sheets or bulk crystals, r²SCAN+rVV10 missed two of our marks. Taking a top under the free atom's energy plus 0.3 eV as passable, it gave 4 of 5 reported outcomes (3 of them inferred with DFT's help), but not the only one that was blocked, Au at bilayer silica. For K on graphene it gave a binding 46% (0.46 eV) stronger, and a height just over 7% lower, than those on graphite, against marks of 25% and 7%. It met our marks on 6 bond lengths in graphene's holes (1.2% off on average; 4 are EXAFS fits of N-doped carbon powders) and on adatoms' sites and magnetism (5 of 6 right, but not Co's site).", "known_errors": "The search can miss a lower path or minimum. A second one, with other random starts and twice the effort, moved 5 of 58 random cases' barriers by over 0.1 eV: one down by 0.4 eV (53%), and four up by 8 to 14%. Another learned potential led DFT to a barrier over 0.1 eV lower in 2 of 27 (by 4 to 5%), and to such a deeper minimum in 1 of 28 (by 7% of its binding). Cells about twice as large moved 10 barriers by 0.05 eV on average (1.5% of their mean, but 45% of the smallest), and their binding energies by up to 7%, though the cases that depend most on the k-mesh weren't among them. In 4 cases VASP, on the same structures, differed by up to 0.02 eV in the barrier (at most 8%) and up to 0.13 eV in the binding energy (29% of that one).", "definitions": "A minimum counts if the guest has pulled none of the sheet's atoms from its place and lies within 3.8 Å of the defect's axis, or else only where no other was found. A landing is the lowest such one that an atom dropped from that side relaxed into, which can lie within the sheet, or at which the proposed paths stopped at over 2.1 Å from the middle on that side, if the way from there has the same top. A barrier is the path's top over that landing, so it leaves out the energy to get away again afterwards. The binding energy is the free atom's and the empty sheet's, less that of the deepest minimum that counts, which needn't lie on the path. A height is over the sheet's middle plane, as that lies about the atom. The solid metal is hcp Ru.", "empty_sheet": {"cell": "Mo27S50", "unstrained_lattice_constant_A": 3.172, "faces_are_alike": true, "widest_straight_channel_radius_to_the_nuclei_A": 1.66, "cell_moment_muB": {"r²SCAN+rVV10": 0.0, "HSE06+rVV10": 0.0, "rev-vdW-DF2": 0.0, "RPBE": 0.0}, "highest_filled_and_lowest_empty_level_from_the_upper_vacuum_eV": {"r²SCAN+rVV10": [-6.01, -5.29], "HSE06+rVV10": [-6.29, -5.13]}, "about": "This is the lowest form that was found from starts near the plain cut. One whose atoms have hopped to other sites could be lower.", "largest_move_as_the_opening_relaxed_A": 0.32}, "free_atom_moment_muB": {"r²SCAN+rVV10": 4.0, "HSE06+rVV10": 4.0, "rev-vdW-DF2": 4.0, "RPBE": 4.0}, "outcome": "In r²SCAN+rVV10 the cell's moment is 2 μB at the upper landing and 0 at the top, so the barrier assumes that the spin changes freely on the way. In r²SCAN+rVV10 the opening holds the atom 2.2 eV more tightly than the perfect sheet does, so getting away costs more than passing.", "energies": {"barrier_from_above_eV": {"r²SCAN+rVV10": 1.39, "HSE06+rVV10": 1.35, "rev-vdW-DF2": 1.23, "RPBE": 1.58}, "binding_energy_eV": {"r²SCAN+rVV10": 5.06, "HSE06+rVV10": 4.89, "rev-vdW-DF2": 5.32, "RPBE": 4.22}, "top_over_the_free_atom_eV": {"r²SCAN+rVV10": -3.67, "HSE06+rVV10": -3.54, "rev-vdW-DF2": -4.09, "RPBE": -2.63}, "deepest_minimum_over_the_solid_metal_eV": {"r²SCAN+rVV10": 1.61}, "top_over_the_solid_metal_eV": {"r²SCAN+rVV10": 3.01}, "deepest_minimum_over_an_adatom_on_the_perfect_sheet_eV": {"r²SCAN+rVV10": -2.21, "HSE06+rVV10": -2.39, "rev-vdW-DF2": -2.12, "RPBE": -1.96}, "top_over_an_adatom_on_the_perfect_sheet_eV": {"r²SCAN+rVV10": -0.81, "HSE06+rVV10": -1.05, "rev-vdW-DF2": -0.9, "RPBE": -0.37}}, "agreement": {"barrier_from_above": "The 4 functionals span 0.35 eV (25% of r²SCAN+rVV10's value), and agree on the sign.", "binding_energy": "The 4 functionals span 1.10 eV (22% of r²SCAN+rVV10's value), and agree on the sign.", "top_over_the_free_atom": "The 4 functionals span 1.46 eV (40% of r²SCAN+rVV10's value), and agree on the sign."}, "rates": {"about": "log₁₀ of the passages a second of an atom at the upper landing, by Arrhenius's law with an assumed, and not calculated, attempt frequency of 10¹³ per second. It leaves out getting away on the far side, and the atom's leaving by easier ways.", "at_100_C": {"r²SCAN+rVV10": -5.8, "HSE06+rVV10": -5.2, "rev-vdW-DF2": -3.6, "RPBE": -8.3, "spread_in_decades": 4.7}, "at_400_C": {"r²SCAN+rVV10": 2.6, "HSE06+rVV10": 2.9, "rev-vdW-DF2": 3.8, "RPBE": 1.2, "spread_in_decades": 2.6}}, "landing_from_above": {"height_A": 1.75, "nearest_neighbours_A": {"Mo": [2.45, 2.56, 2.63], "S": [2.51]}, "guest_hirshfeld_moment_muB": 1.79, "guest_bader_charge_e": 0.04, "largest_move_of_a_sheet_atom_A": 0.27, "cell_moment_muB": {"r²SCAN+rVV10": 2.0, "HSE06+rVV10": 2.0, "rev-vdW-DF2": 2.0, "RPBE": 2.0}, "highest_filled_and_lowest_empty_level_from_the_upper_vacuum_eV": {"r²SCAN+rVV10": [-5.45, -5.0], "HSE06+rVV10": [-5.76, -4.85]}}, "top_of_the_path": {"height_A": -0.22, "nearest_neighbours_A": {"Mo": [2.29, 2.29, 2.31]}, "guest_hirshfeld_moment_muB": 0.75, "guest_bader_charge_e": -0.34, "sheet_bonds_opened": ["Mo–Mo from 2.82 to 3.95 Å", "Mo–Mo from 2.81 to 3.34 Å"], "largest_move_of_a_sheet_atom_A": 1.06, "cell_moment_muB": {"r²SCAN+rVV10": 0.0, "HSE06+rVV10": 0.0, "rev-vdW-DF2": 0.0, "RPBE": 0.0}, "highest_filled_and_lowest_empty_level_from_the_upper_vacuum_eV": {"r²SCAN+rVV10": [-5.87, -5.61], "HSE06+rVV10": [-6.17, -5.5]}, "energy_of_bending_the_sheet_alone_eV": 2.62}, "path": {"about": "From above to below, in r²SCAN+rVV10, without the finer mesh. Energies count from the landing from above, and the images' include the smearing's entropy.", "steps": [{"minimum_eV": 0.0, "height_A": 1.75, "nearest_neighbours_A": {"Mo": [2.45, 2.56, 2.63], "S": [2.51]}}, {"hop": "climbed", "top_eV": 1.37, "images_height_A": [1.75, 1.5, 0.74, -0.22, -0.82, -1.39, -1.75], "images_eV": [0.0, 0.25, 0.44, 1.37, 0.62, 0.3, 0.0], "images_cell_moment_muB": [2.0, 2.0, 0.0, 0.0, 0.0, 4.0, 2.0]}, {"minimum_eV": 0.0, "height_A": -1.75, "nearest_neighbours_A": {"Mo": [2.45, 2.56, 2.63], "S": [2.51]}}], "crosses_this_far_from_the_axis_A": 1.2, "higher_paths_tops_eV": [1.41]}, "structures": {"about": "Cartesian positions in Å, from r²SCAN+rVV10, of the guest and of 24 of the sheet's atoms about its way.", "cell": [[14.276, 8.242, 0.0], [-14.276, 8.242, 0.0], [0.0, 0.0, 17.0]], "empty": ["Mo 3.91 -3.18 0.00", "Mo 2.15 -0.56 0.00", "S 3.81 -1.35 1.55", "S 3.81 -1.35 -1.55", "S -3.83 1.38 1.56", "S -3.83 1.38 -1.55", "Mo -0.66 -0.38 0.00", "Mo -2.22 2.19 0.00", "S -2.34 4.01 -1.55", "Mo 0.59 2.14 0.00", "S 2.14 1.23 1.56", "S 2.14 1.23 -1.56", "S 0.73 3.98 1.55", "S 0.73 3.98 -1.55", "Mo 3.86 2.23 0.00", "Mo -2.27 -3.11 0.00", "S -0.71 -4.01 1.56", "S -0.72 -4.01 -1.55", "Mo 0.79 -3.02 0.00", "S 2.30 -4.04 1.55", "S 2.30 -4.03 -1.55", "Mo -3.82 -0.41 0.00", "S -2.11 -1.22 1.58", "S -2.11 -1.22 -1.58"], "landing_from_above": ["Ru 0.38 -1.35 1.75", "Mo 3.92 -3.21 0.00", "Mo 2.19 -0.52 0.03", "S 3.82 -1.37 1.56", "S 3.82 -1.37 -1.53", "S -3.84 1.40 1.54", "S -3.84 1.40 -1.57", "Mo -0.73 -0.13 -0.06", "Mo -2.23 2.25 -0.02", "S -2.35 4.05 -1.57", "Mo 0.59 2.22 0.00", "S 2.14 1.27 1.57", "S 2.13 1.28 -1.55", "S 0.73 4.02 1.56", "S 0.73 4.02 -1.56", "Mo 3.86 2.24 0.01", "Mo -2.27 -3.14 0.02", "S -0.72 -4.07 1.58", "S -0.74 -4.06 -1.55", "Mo 0.83 -3.17 0.00", "S 2.35 -4.11 1.56", "S 2.37 -4.09 -1.59", "Mo -3.85 -0.40 -0.01", "S -2.11 -1.18 1.57", "S -2.14 -1.24 -1.56"], "top_of_the_path": ["Ru 0.35 -1.20 -0.27", "Mo 3.97 -3.23 0.02", "Mo 2.52 -0.48 0.01", "S 3.99 -1.40 1.61", "S 4.00 -1.40 -1.57", "S -4.02 1.38 1.57", "S -4.05 1.44 -1.61", "Mo -1.32 0.38 -0.32", "Mo -2.53 2.35 -0.01", "S -2.40 4.13 -1.58", "Mo 0.72 2.14 0.04", "S 2.33 1.30 1.58", "S 2.34 1.32 -1.54", "S 0.73 3.97 1.56", "S 0.74 3.95 -1.52", "Mo 3.98 2.26 0.03", "Mo -2.25 -3.09 -0.08", "S -0.77 -4.08 1.55", "S -0.72 -4.13 -1.60", "Mo 0.90 -3.41 0.00", "S 2.42 -4.18 1.62", "S 2.44 -4.19 -1.59", "Mo -4.04 -0.41 -0.06", "S -2.18 -1.08 1.39", "S -2.40 -1.21 -1.74"]}, "run_times": ["relaxation with r²SCAN+rVV10 in our DFT code (3 atoms): 6 s on 8 vCPUs (AMD EPYC).", "starting structures, relaxed by the learned potential PET-MAD-S 1.6 (77 atoms): 58 s on 4 vCPUs (AMD EPYC).", "r²SCAN+rVV10 relaxations in our DFT code, with searches for lower electronic states, 23 runs (77 to 78 atoms): 103 to 491 s each on 16 vCPUs (AMD EPYC).", "a search for resting places and paths, by the learned potential PET-MAD-S 1.6 (78 atoms): 1,114 s on 8 vCPUs (Intel Xeon).", "r²SCAN+rVV10 climbing elastic band in our DFT code, with a search for lower electronic states at its top, 2 runs (78 atoms): 1,997 to 2,075 s each on 16 vCPUs (AMD EPYC).", "single points in our DFT code, with searches for lower electronic states, by r²SCAN+rVV10, rev-vdW-DF2, RPBE, 5 runs (1 to 78 atoms): 30 to 614 s each on 16 vCPUs (AMD EPYC, Intel Xeon).", "HSE06+rVV10 single point in our DFT code, started from r²SCAN+rVV10's, with searches for lower electronic states, 4 runs (1 to 78 atoms): 26 to 68 s each on one H200.", "single points in our DFT code, with searches for lower electronic states, by r²SCAN+rVV10 (77 atoms): 198 s on 16 vCPUs (AMD EPYC).", "r²SCAN+rVV10 relaxation of the solid metal in our DFT code (2 atoms): 10 s on 8 vCPUs (AMD EPYC)."]}